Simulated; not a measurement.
{"formula": "Ca3Ag8Al", "space_group": "R3m", "property": "plasma frequency and Fermi velocity", "method": {"name": "r²SCAN", "program": "The DFT code and BoltzTraP2 26.3.1", "known_error": "In our tests on 28 metals, its plasma frequencies missed the measured ones by 13% in the median and were mostly too high, most of all in the magnets Fe and FeSn, at 1.7 and 2.6 times the measured."}, "notes": ["BoltzTraP2 interpolated the bands from 1794 irreducible k-points. The sums over the Fermi surface are at 300 K, without spin–orbit coupling. The plasma frequency is Drude's, unscreened. All electrons are taken to have one mean free path λ, which isn't calculated. Correlations that make electrons heavier are left out."], "structure": {"cell": {"a": 5.602, "c": 27.732}, "sites": [["Ca", "3a", 0, 0, 0], ["Ca", "3a", 0, 0, 0.1296], ["Ca", "3a", 0, 0, 0.5178], ["Ag", "3a", 0, 0, 0.3186], ["Ag", "3a", 0, 0, 0.8191], ["Ag", "9b", 0.1671, 0.8329, 0.4013], ["Ag", "9b", 0.1675, 0.8325, 0.903], ["Al", "3a", 0, 0, 0.6395]], "relaxed_in": "r²SCAN", "starting_structure": "a calculated one from the Alexandria database"}, "values": {"plasma_frequency_eV": 3.84, "rms_fermi_velocity_1e5_m_per_s": 5.51, "resistivity_times_mean_free_path_1e-16_ohm_m2": 20.6, "lowest_plasma_frequency_eV": 3.48, "highest_plasma_frequency_eV": 4.49, "resistivity_times_mean_free_path_along_best_axis_1e-16_ohm_m2": 17.0, "resistivity_times_mean_free_path_along_worst_axis_1e-16_ohm_m2": 23.1}, "ground_state": {"method": "r²SCAN", "program": "dft", "energy_above_hull_meV_per_atom": 77, "magnetic_order": "none"}, "notes_on_the_results": {"notes": ["The plasma frequency is 3.48 eV in the ab plane and 4.49 along c, with a root mean square of 3.84. On their own k-mesh, these sums have 0.39 states per eV and atom at the Fermi level.", "The resistivity times λ is 23.1 × 10⁻¹⁶ Ω m² in the ab plane and 17.0 along c, with a harmonic mean of 20.6."]}, "run_times": {"this_property": ["r²SCAN single point with band energies (12 atoms, 196 k-points, bands at 42 k-points): 51 s on 4 vCPUs (Intel Xeon).", "r²SCAN single point with band energies, 9 runs (12 atoms, 196 k-points): from 11 s (bands at 98 k-points) to 91 s (bands at 897 k-points) on 16 vCPUs, summing to 7.8 min.", "BoltzTraP2, band interpolation and Boltzmann transport, 5 runs (12 atoms, 5 bands): from 4 s (42 irreducible k-points) to 22 s (1,794 irreducible k-points) on 4 vCPUs (Intel Xeon), summing to 43 s.", "Together these used 2.2 vCPU-hours."]}}